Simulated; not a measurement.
{"formula": "Cs2NaAl3F12", "space_group": "R-3m", "property": "electric field gradients and quadrupole couplings", "method": {"name": "r²SCAN", "program": "dft", "known_error": "In our tests on 74 crystals, 83 quadrupole couplings of various elements lay typically 10% from the measured ones, and within 25% four times in five, though small ones can be far off."}, "notes": ["The gradients are for atoms at rest. Vzz is the tensor's principal value of largest size. A coupling is the size of eQVzz/h, for the isotope's tabulated quadrupole moment Q (Stone, IAEA, INDC(NDS)-0833, 2021). A site's number counts its element's sites in the structure's order.", "The remaining notes are on the crystal's structure and ground state.", "The gap of a halide in r²SCAN is typically 25 to 35% too narrow, by our tests."], "values": {"sites": {"Cs": {"Vzz_1e21_V_per_m2": -1.22, "asymmetry": 0.0, "isotope": "133Cs", "quadrupole_coupling_size_MHz": 0.101, "highest_NQR_line_MHz": 0.022}, "Na": {"Vzz_1e21_V_per_m2": 0.087, "asymmetry": 0.0, "isotope": "23Na", "quadrupole_coupling_size_MHz": 0.218, "highest_NQR_line_MHz": 0.109}, "Al": {"Vzz_1e21_V_per_m2": -2.78, "asymmetry": 0.04, "Vzz_axis": "towards a neighbouring F", "isotope": "27Al", "quadrupole_coupling_size_MHz": 9.85, "highest_NQR_line_MHz": 2.95}, "F1": {"Vzz_1e21_V_per_m2": 10.0, "asymmetry": 0.37}, "F2": {"Vzz_1e21_V_per_m2": 6.48, "asymmetry": 0.02}}}, "structure": {"cell": {"a": 7.026, "c": 18.229}, "sites": [["Cs", "6c", 0, 0, 0.3785], ["Na", "3a", 0, 0, 0], ["Al", "9d", 0.5, 0, 0.5], ["F", "18h", 0.1251, 0.8749, 0.173], ["F", "18h", 0.1545, 0.8455, 0.9295]], "relaxed_in": "r²SCAN", "starting_structure": "a measured one from the Crystallography Open Database"}, "ground_state": {"method": "r²SCAN", "program": "dft", "energy_above_hull_meV_per_atom": 0, "magnetic_order": "none"}, "notes_on_the_results": {"notes": ["Among the atoms of Al, Vzz lies along 3 different directions.", "By Löwdin's projections, Al's p orbital along the axis of Vzz holds 0.37 electrons, and the two across it 0.36 each on average. These counts move charge from anions to cations, so they compare only between sites with like neighbours, and to about 0.03 electron. In our tests an imbalance of under 0.2 electron followed the gradient poorly."]}, "run_times": {"this_property": ["r²SCAN single point with electric field gradients (18 atoms, 162 k-points): 10 s on 4 vCPUs (AMD EPYC).", "r²SCAN single point (18 atoms, 162 k-points): 13 s on 4 vCPUs (AMD EPYC).", "Together these used 92 vCPU-seconds."]}}